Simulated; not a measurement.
{"formula": "Sb3AsTe6", "space_group": "P2_1/m", "property": "surface energy and band edges", "of": {"face": "(1 0 -1)", "terminations": ["Te, with Sb at 1.03 Å, Te at 1.86 Å and Sb at 2.85 Å beneath it as cut", "Te, with As at 1.06 Å, Te at 2.09 Å and Sb at 3.29 Å beneath it as cut"]}, "method": {"name": "r²SCAN+rVV10 on a slab, with HSE06 for the band edges that are marked so", "program": "dft", "known_error": "In our tests on ten faces, ionisation energies were on average 0.4 eV off in HSE06 and 0.8 in r²SCAN, and up to 1.1 and 1.7 too low (MgO), and seven faces' affinities 0.3 and 0.4 eV off on average, and up to 0.9 and 1.2; the surface energy is untested."}, "notes": ["Layers, chains or molecules can stay where the learned potential left them, with forces under the limit, so the outer atoms' moves are unsure.", "The cut isn't flat, but goes round some atoms.", "The slab's two sides differ, so its energy and stress are their means, and any pair of numbers is in the order of the terminations.", "The slab is bare and stoichiometric. A learned potential (PET-OMat) chose its cut and starting positions, from which r²SCAN+rVV10 relaxed it, with its middle held. A reconstruction may have been missed.", "The values leave out spin–orbit coupling.", "The remaining notes are on the crystal's structure and ground state.", "Without spin–orbit coupling, a narrow gap in r²SCAN+rVV10 of a compound of Sb, Te, Hg or Tl can be too wide as well as too narrow."], "caution": "The crystal's structure or ground state is in some doubt; see the notes after the results.", "values": {"mean_surface_energy_J_per_m2": 0.25, "ionisation_energy_eV": [4.61, 4.8], "electron_affinity_eV": [4.44, 4.63], "ionisation_energy_hse06_eV": [4.72, 4.89], "electron_affinity_hse06_eV": [4.36, 4.54], "mean_tensile_surface_stress_averaged_over_directions_N_per_m": 0.2, "outer_atoms_move_out_from_slab_middle_A": [{"Te": -0.01}, {"Te": 0.01}]}, "structure": {"cell": {"a": 13.157, "b": 4.196, "c": 13.163, "beta": 112.34}, "sites": [["Sb", "2e", 0.0626, 0.25, 0.3101], ["Sb", "2e", 0.4157, 0.25, 0.8566], ["Sb", "2e", 0.6474, 0.25, 0.5666], ["As", "2e", 0.8007, 0.25, 0.0378], ["Te", "2e", 0.0518, 0.25, 0.9119], ["Te", "2e", 0.249, 0.25, 0.2529], ["Te", "2e", 0.399, 0.25, 0.0683], ["Te", "2e", 0.4418, 0.25, 0.6136], ["Te", "2e", 0.768, 0.25, 0.2225], ["Te", "2e", 0.8678, 0.25, 0.5258]], "relaxed_in": "r²SCAN+rVV10", "starting_structure": "a calculated one from the Alexandria database", "slab": {"atoms": 40, "thickness_A": 21.9, "surface_cell": {"a": 4.2, "b": 14.65, "gamma": 90.0}}}, "ground_state": {"method": "r²SCAN+rVV10", "program": "dft", "energy_above_hull_meV_per_atom": 42, "magnetic_order": "none"}, "notes_on_the_results": {"notes": ["The cut breaks 1.6 Sb–Te (3.34 Å) bonds per nm², besides 4.9 Sb–Te (3.44 to 3.60 Å) contacts, for the two new faces together.", "Another cut of this face gives 0.29 J/m².", "The remaining notes are on the crystal's structure and ground state.", "The ground state's band edges weren't searched for again with spin–orbit coupling, so its gap with that may be too wide."]}, "run_times": {"this_property": ["The learned potential PET-OMat, first guess at the structure, which DFT may not use (20 atoms): 10 s on 4 vCPUs (AMD EPYC).", "The learned potential PET-OMat, screening and relaxations of candidate slabs, 3 runs (at most 128 atoms): from 70 s (1 face) to 9.1 min (14 faces) on 16 vCPUs, summing to 12 min.", "r²SCAN+rVV10 relaxation in a fixed cell (40 atoms, 6 k-points, cell with vacuum, 8 steps): 36 s on 16 vCPUs (AMD EPYC).", "r²SCAN+rVV10 relaxation in a fixed cell (20 atoms, 12 k-points, cell with vacuum, 6 steps): 1.7 min on 4 vCPUs (AMD EPYC 9R45).", "r²SCAN+rVV10 single point, 4 runs: from 32 s (20 atoms, 84 k-points) to 2.0 min (20 atoms, 21 k-points, cell with vacuum) on 4 vCPUs, summing to 4.5 min.", "r²SCAN+rVV10 relaxation in a fixed cell, 6 runs (cell with vacuum): from 31 s (20 atoms, 12 k-points, 7 steps) to 2.1 min (40 atoms, 12 k-points, 9 steps) on 16 vCPUs (AMD EPYC), summing to 7.3 min.", "r²SCAN+rVV10 single point, 10 runs: from 15 s (20 atoms, 14 k-points, cell with vacuum) to 74 s (60 atoms, 14 k-points, cell with vacuum) on 16 vCPUs (AMD EPYC), summing to 6.2 min.", "r²SCAN+rVV10 single point, 3 runs (20 atoms, 8 k-points, cell with vacuum): 33 to 39 s each on 4 vCPUs (AMD EPYC), summing to 1.8 min.", "r²SCAN+rVV10 single point with band energies, 5 runs: from 13 s (20 atoms, 36 k-points, bands at 1 k-point) to 2.0 min (60 atoms, 14 k-points, bands at 15 k-points, cell with vacuum) on 16 vCPUs (AMD EPYC), summing to 6.7 min.", "HSE06 single point with band energies, 3 runs (20 atoms, 18 k-points): from 46 s (bands at 3 k-points) to 67 s (bands at 11 k-points) on 32 vCPUs (AMD EPYC), summing to 3.0 min.", "HSE06 single point, 4 runs (cell with vacuum): from 82 s (20 atoms, 8 k-points) to 3.2 min (40 atoms, 4 k-points) on 16 vCPUs (AMD EPYC), summing to 7.8 min.", "Together these used 13 vCPU-hours.", "These runs were for 4 cuts of its faces together."]}}